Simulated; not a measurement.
{"formula": "ICl3", "space_group": "P2_1/c", "property": "point defect", "of": {"defect": "interstitial Cu"}, "method": {"name": "r²SCAN+rVV10 supercell at one k-point, searched from several starting structures in PBEsol, corrected for its size, and set against HSE06's band edges", "program": "VASP 6.6.1, with our DFT code for the band edges and the permittivity, and pydefect 0.10.1 for the correction", "known_error": "Twenty-nine levels of Ti to Cu, nearly all in tetrahedral semiconductors, were 0.2 eV from measured ones on average, but both in gaps of over 3.5 eV were 0.8 too high; formation energies were 0.5 eV off for Schottky and Frenkel pairs, nearly all in halides, and a like calculation of neutral oxygen vacancies was 0.8 eV off."}, "notes": ["Charges from +3 to −3 were calculated, in a supercell of 48 atoms whose images lie 10.5 Å apart. There, at one mean-value k-point, away from Γ, VASP relaxed 19 defect structures with PBEsol, and then, with r²SCAN+rVV10, the best at each charge that the defect held. A relaxation stops, often at its first step in the second functional, once it is predicted to gain under 4 meV more in the first or 8 meV in the second, and that gain is counted. One that runs out of steps may have up to 50 meV left. The size correction (after Kumagai and Oba) uses a static permittivity of 4.5 to 11.6 by axis.", "Each charge's spin was chosen at a k-point that splits degenerate levels, and in PBEsol unless another came close there, so a higher one may be the true one. Only its likeliest places were calculated, so a lower one may have been missed. Only the nearest neighbours are listed, so longer bonds may be left out.", "The remaining notes are on the crystal's structure and ground state.", "The gap of a halide in r²SCAN+rVV10 is typically 25 to 35% too narrow, by our tests."], "caution": "Some of these results are doubtful; see the notes after them.", "values": {"stable_charges": null, "transition_levels": null, "formation_energy_with_fermi_level_at_valence_band_top_eV": null, "formation_energy_with_fermi_level_in_mid_gap_eV": null}, "structure": {"cell": {"a": 5.685, "b": 12.338, "c": 7.247, "beta": 108.73}, "sites": [["I", "4e", 0.0509, 0.1597, 0.0186], ["Cl", "4e", 0.2517, 0.7474, 0.3042], ["Cl", "4e", 0.2936, 0.0775, 0.3212], ["Cl", "4e", 0.2935, 0.0869, 0.8313]], "relaxed_in": "r²SCAN+rVV10", "starting_structure": "a guess, made by putting other elements into another crystal's structure, and relaxing or resizing it with learned potentials"}, "ground_state": {"method": "r²SCAN+rVV10", "program": "our DFT code", "energy_above_hull_meV_per_atom": 0, "magnetic_order": "none"}, "notes_on_the_results": {"notes": ["The band edges are HSE06's, by our DFT code, 2.9 eV apart. Aligned by the mean electrostatic potential, HSE06's valence-band top lies 0.50 eV below r²SCAN+rVV10's, and its conduction-band bottom 0.27 eV above r²SCAN+rVV10's, whose gap is 2.12 eV with the supercell's settings. These values leave out spin–orbit coupling, which narrows the ground state's gap by 0.02 eV. Unless it is said below, a deep level stays put while those edges move, so its depth changes by that edge's shift.", "The defect's levels aren't settled, since at a charge of −2 and −3 the whole cell rearranged. Started from the same rearrangement, the perfect supercell gains nothing that matters in PBEsol, so the rearrangement is the defect's own, and reaches too far for this cell.", "The study goes on without counting those runs of the defect, so none of the numbers below is settled. That leaves no calculated state at a charge of −2 and −3, though one there may be stable. It may lie far lower, so any formation energy below may be far too high, and any charge beyond those that were calculated is a guess. As the Fermi level rises through the gap, the defect's charge goes from +2 to +1, then 0, then −1. (+2/+1) lies 0.96 eV above the valence-band top and 1.92 eV below the conduction-band bottom. (+1/0) lies 1.68 eV above the valence-band top and 1.21 eV below the conduction-band bottom. (0/−1) lies 1.93 eV above the valence-band top and 0.96 eV below the conduction-band bottom.", "At a charge of +1, it has 4 Cl at 2.21 to 2.32 Å. At a charge of 0, with one unpaired electron and 63% of the atoms' spin on one Cu and one I, it has 3 Cl at 2.15 to 2.30 Å and 1 I at 2.60 Å, and one Cl atom has moved 0.8 Å off its site. At a charge of +2, with one unpaired electron and 57% of the atoms' spin on one Cu, it has 4 Cl at 2.29 to 2.31 Å. At a charge of −1, it has 3 Cl at 2.12 to 2.28 Å, and 2 Cl atoms have moved 0.8 to 1.0 Å away from it.", "Formation energy, not settled: 1.86 eV with the Fermi level in mid-gap (−0.55 eV at the valence-band top and 1.14 eV at the conduction-band bottom), with a chemical potential, counted from the element at 0 K, of −2.17 eV for Cu, in equilibrium with I₂ gas at 1000 K and 1 bar and solid CuCl₂ from the Materials Project. By these energies the crystal can't form from Cl₂ and I₂ at 1000 K and 1 bar (−1.20 eV for Cl and −1.06 eV for I), so the growth that needs the least of those gases is taken, whether or not it is the best. Where the energy is below zero, the defect would form until it had moved the Fermi level.", "At a charge of 0 the defect can capture a hole from the valence-band top, which frees 1.68 eV. Its luminescence isn't settled, since its levels aren't, so these numbers are only for information. The atoms then rearrange, by 36.8 amu^½ Å in mass-weighted distance, and give 0.87 eV to phonons, so the emission peaks at 0.80 eV. Of that relaxation, 0.16 eV is the correction for the cell's size, mostly for the ions' polarisation beyond it. The motion and its forces are only those within the cell. An atom moves by 1.5 Å or more, so that distance is too long if a like site lies nearer. By the forces that set off that motion, the phonons' mean energy is 12 meV, and so the Huang–Rhys factor is 71. That makes the band 0.24 eV wide at half its height in the cold, and 0.50 eV at 300 K. The two states' parabolas cross 0.19 eV up, which is the classical barrier to capture without light. Any error in HSE06's gap passes into these energies.", "At a charge of +1, −1, −2 and −3 at least one starting structure didn't settle, or rearranged the whole cell, and is left out. Where Cu has a partly filled d or f shell, its levels are less sure, since r²SCAN misplaces such a shell.", "These further numbers aren't settled. States at a charge of −2 and −3 aren't counted, since the whole cell rearranged. If they are counted, then by r²SCAN+rVV10's own states, at +3, +2, +1, 0, −1, −2 and −3, (−1/−2) lies 0.65 eV below the conduction-band bottom, and (−2/−3) lies 0.25 eV below the conduction-band bottom."]}, "run_times": {"this_property": ["Our DFT code, r²SCAN single point (16 atoms, 24 k-points): 18 s on 4 vCPUs (Intel Xeon).", "Our DFT code, r²SCAN single point (16 atoms, 90 k-points): 13 s on 16 vCPUs (Intel Xeon).", "Our DFT code, r²SCAN single point with band energies, 4 runs (16 atoms, 24 k-points): from 7 s (bands at 42 k-points) to 12 s (bands at 72 k-points) on 16 vCPUs (Intel Xeon), summing to 37 s.", "Our DFT code, r²SCAN single point with band energies, 3 runs (16 atoms): from 28 s to 29 s (both of those: 24 k-points, bands at 15 k-points) on 4 vCPUs (Intel Xeon), summing to 85 s.", "Our DFT code, HSE06 single point with band energies (16 atoms, 24 k-points, bands at 4 k-points): 95 s on 32 vCPUs (Intel Xeon).", "Our DFT code, r²SCAN DFPT Γ-point phonons, permittivity and Born charges with their ground state (16 atoms, 40 k-points, further k-points of its own for the field's response): 80 s on 16 vCPUs (Intel Xeon).", "pydefect, finite-size charge corrections, 25 runs: 1 to 3 s each on 4 vCPUs (AMD EPYC), summing to 52 s.", "Its runs, timed or not, include those on the perfect crystal, and any on an element, but not those behind its hull of competing phases."]}}